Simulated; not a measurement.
{"property": "XPS core-level shifts at a defect", "host": "wurtzite GaN", "formula": "GaN", "space_group": "P6_3mc", "defect": "As on a site of N next to As on a site of N", "symbol": "As_N–As_N(+2)", "charge": 2, "series": ["Core-level shifts of As in wurtzite GaN", "Core-level shifts of the host's atoms around a guest on a site of N next to As on a site of N in wurtzite GaN"], "method": "Every value is calculated by DFT, and not measured, in the plane-wave PAW program VASP 6.6.1. The cell has 156 sites, on a lattice from r²SCAN in our DFT code, with one mean-value k-point, a cutoff of 410 eV, a finer grid for the density than usual and the PAW files As_GW, Ga_d_GW and N. The start is the lowest state of this charge in an earlier search of many sites, shapes and spins, in r²SCAN and HSE06. Its relaxation is in the meta-GGA r²SCAN, as a closed shell. That state's bonds, charges and core levels are used to choose at most three atoms, within 5.5 Å of the defect. On that structure, r²SCAN, the screened hybrid HSE06 and the GGA PBEsol give each one's binding energy as the difference of two total energies (ΔSCF), without and with a whole core hole. Its electron leaves the cell, the valence electrons relax, and the atoms and the other core electrons are held. The hole has no spin, and there is no spin–orbit coupling. Such an energy holds a constant of the PAW file, so only its shift is given, from a reference in the same supercell. Our own code aligns each cell with the perfect one by its far atoms' core levels, and takes out the potential of a charged defect's images, as Kumagai and Oba's point charges (Phys. Rev. B 89, 195205) in the crystal's calculated static permittivity. Bader charges are from critic2, with the smooth valence density summed in the whole density's basins, so they can differ from all-electron ones. The warm-ups start from neutral atoms' density, which in a charged cell draws a harmless warning from VASP's mixer (BRMIX).", "definitions": "A positive shift is to a higher binding energy. It's that between two peaks of one sample, with one Fermi level, in the limit of few defects. A defect that moves the Fermi level also moves all the peaks together, which isn't counted. A charged defect's own potential is counted, with no screening by free carriers or by a nearby defect of the other sign. The initial-state part is from the Kohn–Sham core level in the ground state, and the screening part is the rest, which is negative where the electrons screen the hole better than at the reference. The final state is the one that an SCF with a closed shell reached, and there are no satellites, widths or intensities. Few atoms lie beside a dilute defect, so a shift doesn't show that its peak could be seen. A small v is a vacancy.", "lab_check": "This method missed its lab check, whose mark was a mean miss of 25%. On 36 shifts of a host's atom with one or two known bonds changed, r²SCAN's mean miss was 0.63 eV, or 56% of the measured shifts' mean size (59% in HSE06 and 52% in PBEsol). Of the 34 that were measured at 0.3 eV or more, it gave 33 the right sign and 1 almost no shift, but it gave the smaller shift of Si–H in silicon the wrong sign. All are lines of O, C, Si, Ge or As, so no metal's line was checked, and none was measured at a lone defect in a bulk crystal. They are of the same bond at a surface, at an interface or in a film, where its strain, screening and charge differ. Our shift was too large in 13 of the 14 where our defect was charged (mostly O–H), and too small in 15 of the 22 where it was neutral. On 6 shifts between two forms of a guest, mostly in heavily doped or implanted samples, r²SCAN's mean miss was 2.55 eV (89%), with every sign right. Most of that miss is from two shifts in SiO₂ between forms of opposite charge, which it made about 2.5 times too large.", "known_error": "In our tests in r²SCAN, a cell about twice as large moved 35 shifts at 16 charged defects by a mean 0.02 eV (1.5% of their mean size) and at most 0.08, and 12 shifts at 6 neutral ones by a mean 0.04 eV (6%) and at most 0.15, at a deep defect in silicon. A cutoff of 600 eV with harder PAW files for the light elements moved 20 shifts by a mean 0.01 eV (0.7%). Like atoms' core levels in the perfect cells differ by up to 0.04 eV, and mostly by under 0.01, so a shift of under 0.1 eV means little. Searching 61 defects again, with three times the random moves, found a lower state at 7 of their 183 stable charges (4%).", "notes": ["This PAW file for As freezes the shallow 3d shell that holds the hole, which can put its shifts off, above all beside O or F. "], "lines": [{"line": "As 3d", "atom": "As1", "which": "the defect's own As", "neighbours_in_r²SCAN": "4 Ga at 2.31 to 2.49 Å and 1 As at 2.55 Å", "Bader_charge_in_r²SCAN_e": -0.68, "against": "the line of As_Ga(+2) in the same crystal", "note": "With the hole the far atoms feel only part of the charge that they do of a hole in the perfect crystal (62% in r²SCAN and 65% in PBEsol). So some charge may have fallen towards that hole, or another final state may lie close by, and this shift is less sure.", "shift_eV": {"r²SCAN": -3.18, "HSE06": -3.11, "PBEsol": -2.92}, "agreement_between_methods": "The three methods agree on the sign. They span 0.26 eV, or 8% of their mean size.", "parts_in_r²SCAN_eV": {"initial_state": -2.91, "screening": -0.27}, "alignment_and_images_included_in_r²SCAN_eV": 0.09, "reference_sites_in_r²SCAN": [{"neighbours": "4 N at 1.83 to 1.84 Å", "Bader_charge_e": 2.1}]}, {"line": "Ga 2p", "atom": "Ga7", "which": "the Ga whose bonds the defect changes most, or one of several such, which is on or near a site of its own, 2.3 Å from the nearest part of the defect", "neighbours_in_r²SCAN": "2 N at 1.85 Å, 2 As at 2.33 Å and 1 Ga at 2.70 Å", "Bader_charge_in_r²SCAN_e": 1.26, "against": "the line of Ga in the perfect crystal", "shift_eV": {"r²SCAN": 1.27, "HSE06": 1.36, "PBEsol": 1.21}, "agreement_between_methods": "The three methods agree on the sign. They span 0.15 eV, or 12% of their mean size.", "parts_in_r²SCAN_eV": {"initial_state": 1.87, "screening": -0.6}, "alignment_and_images_included_in_r²SCAN_eV": 0.76, "reference_sites_in_r²SCAN": [{"neighbours": "4 N at 1.95 Å", "Bader_charge_e": 1.61}]}, {"line": "N 1s", "atom": "N18", "which": "of the N at and around the defect, the one with the largest initial-state shift, which is on or near a site of its own, 3.5 Å from the nearest part of the defect", "neighbours_in_r²SCAN": "4 Ga at 1.91 to 1.98 Å", "Bader_charge_in_r²SCAN_e": -1.58, "against": "the line of N in the perfect crystal", "shift_eV": {"r²SCAN": 0.81, "HSE06": 0.83, "PBEsol": 0.79}, "agreement_between_methods": "The three methods agree on the sign. They span 0.04 eV, or 5% of their mean size.", "parts_in_r²SCAN_eV": {"initial_state": 0.96, "screening": -0.15}, "alignment_and_images_included_in_r²SCAN_eV": 0.69, "reference_sites_in_r²SCAN": [{"neighbours": "4 Ga at 1.95 Å", "Bader_charge_e": -1.61}]}], "structure_in_r²SCAN": {"shape": "One As lies 0.34 Å from a 4-fold site of N, with 4 Ga at 2.31 to 2.49 Å and 1 As at 2.55 Å. One As lies 0.32 Å from a 4-fold site of N, with 4 Ga at 2.31 to 2.49 Å and 1 As at 2.55 Å. Those two atoms are 2.55 Å apart.", "largest_force_eV_per_Å": 0.02, "triplet_above_the_closed_shell_at_this_structure_and_k_point_eV": 1.65, "nearest_and_most_shifted_atoms": {"columns": "atom, x, y and z (Å from the defect's middle), Bader charge (e), and initial-state shift (eV; As 3d, Ga 2p and N 1s) from its own site in the perfect crystal, or for one of the defect's own atoms from its reference", "rows": ["As1 -1.275 0.001 -0.003 -0.68 -2.91", "As2 1.275 -0.001 0.003 -0.68 -2.91", "Ga3 1.554 -2.126 0.860 +1.45 +0.97", "Ga4 -1.575 -2.121 0.857 +1.45 +0.97", "Ga5 1.569 0.073 -2.293 +1.47 +0.93", "Ga6 -1.580 0.073 -2.299 +1.48 +0.94", "Ga7 0.001 1.572 1.156 +1.26 +1.87", "Ga8 -3.337 1.129 0.822 +1.47 +1.34", "Ga9 3.330 1.140 0.836 +1.47 +1.33", "N10 -0.011 -2.915 0.072 -1.59 +0.58", "N11 1.572 -1.830 -2.602 -1.60 +0.60", "N12 -1.584 -1.828 -2.610 -1.60 +0.60", "N13 -0.004 1.066 -2.743 -1.60 +0.53", "N14 0.004 3.059 0.057 -1.57 +0.89", "N15 1.582 -1.846 2.763 -1.60 +0.71", "N16 -1.590 -1.845 2.760 -1.60 +0.71", "N17 4.727 0.067 0.086 -1.58 +0.95", "N18 -4.732 0.056 0.069 -1.58 +0.96"]}, "references": {"As_Ga(+2)": "One As lies on a 4-fold site of Ga, with 4 N at 1.83 to 1.84 Å."}, "primitive_cell_Å": ["3.1839 0.0000 0.0000", "-1.5920 2.7574 0.0000", "0.0000 0.0000 5.1846"], "supercell_matrix": [[3, -1, 1], [-2, -3, 2], [1, -2, -2]], "nearest_image_Å": 12.6}, "run_times": ["r²SCAN relaxation in VASP, with core levels and a triplet's single point, 2 runs (156 atoms): 820 to 1,034 s each on 16 vCPUs (AMD EPYC, Intel Xeon).", "r²SCAN relaxation of the perfect cell in VASP, with core levels (156 atoms): 701 s on 16 vCPUs (AMD EPYC).", "r²SCAN single point in VASP, and its Bader charges in critic2, 3 runs (156 atoms): 484 to 1,242 s each on 16 vCPUs (AMD EPYC).", "r²SCAN single points without a core hole and with each, in VASP, from a semilocal warm-up, 4 runs (156 atoms): 970 to 2,260 s each on 16 vCPUs (AMD EPYC, Intel Xeon).", "HSE06 single point without a core hole, in VASP, from a semilocal warm-up, 3 runs (156 atoms): 2,065 to 3,075 s each on 16 vCPUs (AMD EPYC).", "HSE06 single point with a core hole, in VASP, from a semilocal warm-up, 6 runs (156 atoms): 1,604 to 3,253 s each on 16 vCPUs (AMD EPYC, Intel Xeon).", "PBEsol single points without a core hole and with each, in VASP, from a semilocal warm-up, 4 runs (156 atoms): 443 to 1,177 s each on 16 vCPUs (AMD EPYC).", "PBEsol single point without a core hole, in VASP, from a semilocal warm-up (156 atoms): 181 s on 16 vCPUs (Intel Xeon)."]}